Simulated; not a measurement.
{"film": "W", "face": "W(110)", "precursor": "W((CH3)3CN)2(N(CH3)2)2", "co_reactants": ["O2", "H2"], "about": "A calculated cycle of thermal atomic layer deposition (ALD), in growth on one face of the film itself, so it says nothing of nucleation on another material. Its values are calculated, and use a measurement only where they say so. The precursor and the process may never have been tried, and volatility wasn't calculated. * marks an adsorbed species, (g) a gas and (s) a solid. Formulas show which atoms are joined, and no multiple bonds.", "caveat": "In rev-vdW-DF2's tests of this slab with Cl, CO and an adatom, a finer k-mesh than the energies' moved an energy of adsorption by up to 0.04 eV (2.1%), a wider cell (where the site was the same) by 0.010 eV (0.5%), and more held layers by 0.02 eV (0.8%), where the percentages are of those energies' mean size.", "series": ["Thermal ALD on W(110) with O2 and then H2, in which the metal's precursor changes", "Thermal ALD on W(110) from W((CH3)3CN)2(N(CH3)2)2, in which the co-reactant changes", "Thermal ALD from W((CH3)3CN)2(N(CH3)2)2 and O2 and then H2, in which the film or its face changes"], "conditions": "W((CH3)3CN)2(N(CH3)2)2 at 10 Pa for 2 s, then O2 at 100 Pa for 10 s, then H2 at 100 Pa for 10 s, each followed by 5 s in vacuum.", "method": {"slab": "The slab was cut from the crystal at rev-vdW-DF2's lattice (a = 3.172 Å), and is 6.7 Å thick, with its lowest 50% of atoms held.", "dft": "Plane-wave PAW DFT in our DFT code. Each adsorbed fragment and each step was calculated alone on a slab about 11 to 14 Å wide. Learned potentials proposed poses and paths, and rev-vdW-DF2 gave the structures and the adsorbates' harmonic vibrations. r²SCAN+rVV10, optB88-vdW and RPBE are single points on those. optB88-vdW is close kin to rev-vdW-DF2, so their agreement shows little. RPBE has no dispersion, and can leave a molecule unbound on those structures, which acts as a false barrier to its landing, so its kinetics means little for bulky precursors.", "network": "The steps were listed by rule: the loss of each ligand, the scissions of small fragments, chosen transfers of H and of ligands, and the ways to volatile products. A step outside that list may be faster. A metal complex or silane that any of our cycles doses is taken only in the pose in which it lands, even where a step makes it on the face. Some have a form that is lower by 0.2 to about 2 eV, so such a step can be far too slow. A larger ligand breaks down only by the one or two routes that a rough search with the learned potential PET-MAD found easiest, and takes H in one order. That choice matters: for one Ru precursor, adding other cycles' carbon fragments cut the growth 7 to 600 times, and the precursor's own deposition thousands of times.", "rates": "Harmonic transition-state theory, on the adsorbates' own modes less a saddle's lowest, with those under 50 cm⁻¹ raised to that, and ideal gases with their full entropy. There's no tunnelling, and equivalent paths count once. Diffusion and a molecule's landing in its adsorbed state are assumed to have no barrier. An atom joins or leaves a solid, with no barrier, as a bare adatom. On a flat face a lone one usually lies well above the solid, so the last ligand may leave more easily at a real step or island. A metal atom can also do so with one of the face's O, as at a kink, and in a further run with one halogen. Either can give etching, which may or may not be real. Where DFT's layers of a compound film's own elements, or of Al or Zn, gather into islands, atoms also pass straight between those and the solids, which can speed etching as well as growth, though a step's values are a lone adatom's. Other atoms first have to leave theirs.", "simulation": "Our own mean-field rate equations, with 15 sites a nm² and nothing fitted to measurements, ran from the clean face for up to 100 cycles. Residues can go on building up for thousands, so even a growth that isn't marked as still changing may later fall, or stop. By-products never return, one with a metal, Si or B but no C or H leaves no faster than its vapour pressure in that functional allows (where it isn't also a reactant, and the calculated solids and 100 Pa of O2 can make it up; RPBE's is often many powers of ten above the others', and can give false etching), and the face keeps its structure. In a cycle, residues stay on top and block the face, and a solid that their chemical potentials favour is only noted. The precursor was also run by itself, on the steps that all its cycles on this face share, and once more with its metal's carbides, nitrides, oxides and phosphides free to grow and one atomic layer of the film within reach. Any carbon of its own can also become graphite, with no barrier, in a third such run, and in no other. In those three its own O, and its N except on a nitride, are crowded as its other fragments are. No other solid has a surface of its own, so the model can miss the growth of an oxide that ends a real window. The cycles ended sooner only where they repeated exactly, or were very slow to integrate. Any others are marked as still changing if their deposit varied by over 5% plus 0.005 atoms a nm² in the last 30, unless they swing. A swing's mean can depend on the time steps. Bare foreign adatoms that are under 1e-20 a site name no solid, unless the face also holds islands of them, or bare carbon chains.", "crowding": "A fragment's binding weakens as in DFT's layers of it, or of one with the same two or more atoms other than H, and steeply beyond the densest, which a small cell can make too sharp for a large ligand. Any other, and NH3, is raised by the layer's spreading pressure times its van der Waals footprint, and if it's volatile by at most its binding. Any attraction in DFT's layers is left out, unless single atoms gather into islands. A gas with a calculated vapour pressure counts as volatile above 1e-4 Pa, a sharp switch that can itself start or stop the growth. Only this cycle's own layers lend their curves, so another cycle on this face may crowd the same fragment differently. A molecule that may lie on top of the layer takes almost no room, so one that evaporates slowly can pile up past a layer. A metal complex's saddle is raised as its reactants are, and any other by the mean of its two sides. There are no hydrogen bonds between unlike species, so NH3 and H2O are hindered too much. In 5678 of our rev-vdW-DF2 calculations of a fragment or a saddle in a layer of another, made after this rule was chosen, the mean rise was 0.52 eV, and 0.80 eV by this rule, whose mean error was 0.50 eV (77% of the rises' mean size). 40% of those layers were of O, CO, Cl or F, and 75% on pure metals. A full layer can jam, since a step's products need their whole size in it, which can give a false lack of growth. Growth can be very sensitive to those sizes: making one residue 7% smaller cut one cycle's a hundredfold, and giving fragments that differ only in H their own sizes, in place of one, moved some onsets by over 200 K, in several functionals alike. The model also assumes that H crowds only H, that bare metal atoms crowd only each other, that a co-reactant's own O, N, halogen, Si, B, Al or Zn species crowd only each other (but for O beside a halide or oxide precursor), and that all the rest crowd each other. In DFT's layers those groups do crowd each other. The assumption stands in for a real layer's defects and for reactions on top of it, so the groups' amounts can add up to more than a real face holds. One further run has a single group. Where a layer was calculated in two cells, and its lone fragment binds more strongly in the wider one than in the narrower, that gain is left out, as is any smaller repulsion."}, "checks_against_measurements": ["This model missed our pass mark against published processes (70% of each outcome right, and temperatures within 50 K, better than guessing their median and 75% in order). So did an earlier version, whose cases guided its changes. It ran at its own doses, on flat faces, and is fitted to no case, but wasn't built blind to any. Growth counted, self-limited or not, at any temperature that the paper tried, unless one foreign solid stayed favoured. The figures are rev-vdW-DF2's. Its new cases are too few for a pass. Of 6 processes that grew the metal, it grew it in 3, but all of those are just old cases with one more dose. In 6 that grew an oxide or a nitride, it grew no metal, but nothing else either. For 7 precursors, its temperatures of decomposition were a mean 219 K from the published ones (42% of the absolute temperature; +162 K with its sign), or 120 K (23%; +40 K) if their carbon can become graphite, against 85 K for guessing their median. Many of the published ones are only upper bounds, and one is disputed. On the old cases, which are no test of the changes, it grew the metal in 19 of the 24 that did (RPBE in 4, and rev-vdW-DF2 in 2 if every adsorbate crowds every other), and wrongly in 3 of the 11 that didn't. It was off by 78 K (16%; +58 K) in 18 lowest reported temperatures of growth, against 47 K for guessing, and by 267 K (50%; +255 K) in 8 of decomposition, or 126 K (24%; +37 K) with graphite, against 86 K. Temperatures outside 50 to 650 °C count as those ends, and without graphite 9 of the 15 precursors didn't decompose below 650 °C. Most of the processes that grew the metal burn the ligands of Ru, Rh or Ir, and none confirms the model's growth from a chloride, or of a silicide or an aluminide.", "The model also missed our pass mark on published processes for Co, Cu, Ni, Pt, W and four nitrides, with no silicide or aluminide among them. They were listed beforehand, but the model was then changed after runs on closely related cycles, and a few weren't calculated. In rev-vdW-DF2 it grew the metal in 13 of 15 that did (7 if every adsorbate crowds every other, and 4 in RPBE), though two of those were only a Cu precursor's own decomposition. The count stayed at 13 until more of nitrogen's steps were added, which made it 14, but that came after these results had been seen, so the gain is no test. It grew the metal in just 2 of 12 more that had been set aside as poorer tests. It grew a conducting nitride in 2 of 10 that did, and only from 450 °C. Of 28 that gave an oxide, another nitride or nothing, it wrongly grew the conductor in 11 (4 with that crowding), and nothing in 14. With O₂ or O₃ as the only co-reactant, all 12 processes of Co, Cu, Ni and W really gave oxides, but it gave the metal in 7. It was off by a mean 122 K (23% of the absolute temperature; +89 K with its sign) in 11 lowest reported temperatures of growth, most of all on the nitrides, against 79 K for guessing their median. In 11 temperatures of decomposition, many only bounds and none on Cu or Ni, it was off by 264 K (51%; +264 K), or 135 K (26%; +84 K) with graphite, against 66 K. Those figures count as 650 °C the 2 that didn't grow below that, and the 7 that didn't decompose (1 with graphite).", "Against the tabulated enthalpies of 26 whole reactions of 12 precursors (halides, carbonyls and RuO₄), for each molecule of precursor, the mean absolute error was 1.57 eV (47% of the mean size) in rev-vdW-DF2, 1.59 (47%) in r²SCAN+rVV10, 1.94 (57%) in optB88-vdW and 1.76 (52%) in RPBE. Every one was too far uphill in every method, so the methods' spread doesn't show this error. VASP repeated three of them in all but RPBE, and was a further 0.05 to 0.36 eV uphill (2% to 13% of the error). In rev-vdW-DF2, 93 differences between them of over 0.3 eV (5.1 on average) were 15% off, and 95% had the right sign. So rev-vdW-DF2 missed our pass mark (0.5 eV and 15%). For 3 that burn two precursors' ligands, the mean absolute error was 5.53 eV (8.9% of the mean size) in rev-vdW-DF2, 4.46 (7.1%) in r²SCAN+rVV10, 5.67 (9.1%) in optB88-vdW and 4.88 (7.8%) in RPBE. So rev-vdW-DF2 missed our pass mark (the same).", "Against 15 barriers of small molecules on Ru, Rh, Ir and NiAl, derived from measurements (three are those of functionals that match molecular beams, one of them RPBE), the mean absolute error was 0.41 eV (46% of the mean size) in rev-vdW-DF2, 0.50 (55%) in r²SCAN+rVV10, 0.35 (39%) in optB88-vdW and 0.16 (18%) in RPBE. On average rev-vdW-DF2 put the 7 from the gas 0.56 eV (77%) too low, the 5 splittings on the surface 0.29 eV (31%) too low and the 3 recombinations 0.28 eV (22%) too high. In rev-vdW-DF2, 29 differences between them of over 0.2 eV (0.87 on average) were 58% off, and 86% had the right sign. So rev-vdW-DF2 missed our pass mark (0.2 eV and 25%, with differences under 50% off and 85% right in sign). RPBE met it. Trends between faces are barely tested. No measured case had a halogen, a precursor or a large ligand, or was on Mo or a silicide.", "Against 9 binding energies of H, O and small molecules on Ru, Rh and Ir, derived from measurements, the mean absolute error was 0.33 eV (29% of the mean size) in rev-vdW-DF2, 0.49 (43%) in r²SCAN+rVV10, 0.33 (29%) in optB88-vdW and 0.29 (25%) in RPBE. In rev-vdW-DF2, all of them were too strong. RPBE's error is mostly that of NH₃ and two alkanes, which it binds too weakly or not at all. In rev-vdW-DF2, 7 differences between them of over 0.2 eV (0.61 on average) were 25% off, and 100% had the right sign. So rev-vdW-DF2 missed our pass mark (0.2 eV and 25%, with differences under 50% off and 85% right in sign). Trends between faces are barely tested. No measured case had a halogen, a precursor or a large ligand, or was on Mo or a compound."], "this_network": {"fragments": 100, "steps": {"with a saddle": 186, "with no saddle on their lowest proposed path": 3, "with an estimated top": 2}, "layers": 18}, "how_steps_are_given": "Each functional's list is the reaction energy and the barrier (electronic, in eV), and log10 of the rate constant per second at 200, 300 and 400 °C. All are for the bare face, and count from reactants that lie apart, so crowding changes them. A rate is the constant times each reactant's coverage, and a landing's is for one site at its dose's pressure. The bonds and the prefactor are rev-vdW-DF2's, and the prefactor goes with the electronic barrier at 300 °C. The lists of fastest steps rank only scissions, chosen transfers and desorption, and not additions or most other reverse steps, which may be faster.", "cycle": {"simulation": "rev-vdW-DF2's at 475 °C", "outcome": "self-limited growth", "its last cycle's balance for each W atom, to two figures, without traces but with side reactions, which an endless supply of gas can make huge": "W((CH3)3CN)2(N(CH3)2)2(g) + 16 O2(g) → W(s) + 8 CO2(g) + 3.9 CO(g) + 2.5 H2(g) + 2 N2(g) + 12 H2O(g)", "route": "One closed route along that cycle's net flows, for one unit of W. Others run beside it, so its net reaction needn't be the balance. On balance this route takes up no H2.", "net": {"reaction": "W((CH3)3CN)2(N(CH3)2)2(g) + 6 O2(g) → W(s) + 12 CO(g) + 15 H2(g) + 2 N2(g)", "electronic energy, and free energy at 200, 300 and 400 °C with each gas at 1 bar, in eV": {"rev-vdW-DF2": [-2.82, -20.84, -23.84, -26.86], "r²SCAN+rVV10": [-0.59, -18.61, -21.61, -24.64], "optB88-vdW": [-3.63, -21.65, -24.65, -27.68], "RPBE": [-5.1, -23.12, -26.12, -29.14]}, "agreement": "The functionals agree on the sign at 300 °C, where they differ by up to 4.51 eV, or 19% of its mean size.", "by_other_methods": {"about": "Enthalpy at 298 K, partly from measurement. The gases and the solid's free atoms are in each method, in Gaussians, with rev-vdW-DF2's vibrations. The atoms condense by their elements' measured enthalpies of sublimation (CRC Handbook, 2000), and a compound forms from its elements in rev-vdW-DF2. It has no spin–orbit coupling, whose lowering of a heavy atom would put deposition further downhill. No rate or simulation uses it. Against the tabulated enthalpies of 12 reductions of gaseous halides and oxides by H₂, the mean absolute error was 0.46 eV (20% of the mean size) in ωB97M-V, 0.55 (23%) in ωB97M(2) and 0.35 (15%) in CCSD(T). So ωB97M-V missed our pass mark (0.5 eV and 15%). On the 26 reactions by which the slabs' methods were checked, the mean absolute error was 0.72 eV (21% of the mean size) in ωB97M-V, 0.85 (25%) in ωB97M(2) and 0.32 (9.4%) in CCSD(T). On the 3 that burn ligands, the mean absolute error was 1.68 eV (2.7% of the mean size) in ωB97M-V, 1.68 (2.7%) in ωB97M(2) and 0.32 (2.1%) in CCSD(T) (on the 1 that gave a value). No scored case had Rh or Ir.", "enthalpy_at_25_°C_eV": {"ωB97M-V": -11.04, "ωB97M(2)": -10.53}}}, "doses": [{"dose": "W((CH3)3CN)2(N(CH3)2)2", "sum": "W((CH3)3CN)2(N(CH3)2)2(g) + 12 O* → W(s) + 12 CO(g) + 15 H2(g) + 2 N2(g)", "steps": [{"step": "W((CH3)3CN)2(N(CH3)2)2(g) → W((CH3)3CN)2(N(CH3)2)2*", "rev-vdW-DF2": [-4.58, 0.0, 3.6, 3.6, 3.5], "r²SCAN+rVV10": [-5.2, 0.0, 3.6, 3.6, 3.5], "optB88-vdW": [-4.61, 0.0, 3.6, 3.6, 3.5], "RPBE": [-0.61, 0.0, -0.2, -1.4, -2.1]}, {"step": "W((CH3)3CN)2(N(CH3)2)2* → W((CH3)3CN)2(N(CH3)2)* + N(CH3)2*", "rev-vdW-DF2": [-0.97, 0.19, 12.0, 12.3, 12.5], "r²SCAN+rVV10": [-1.11, 0.18, 12.1, 12.4, 12.6], "optB88-vdW": [-0.86, 0.2, 11.9, 12.2, 12.5], "RPBE": [-1.41, 0.0, 13.0, 13.1, 13.1], "bonds_at_the_saddle": "W–N 3.57 Å", "log10_prefactor": 14.0}, {"step": "W((CH3)3CN)2(N(CH3)2)* → W((CH3)3CN)2* + N(CH3)2*", "rev-vdW-DF2": [-0.44, 0.96, 2.8, 4.5, 5.7], "r²SCAN+rVV10": [-0.4, 1.01, 2.3, 4.1, 5.3], "optB88-vdW": [-0.46, 1.0, 2.4, 4.1, 5.4], "RPBE": [-0.55, 1.39, -1.8, 0.7, 2.5], "bonds_at_the_saddle": "W–N 2.59 Å", "log10_prefactor": 12.9}, {"step": "W((CH3)3CN)2* → W(CH3C(CH2)(CH3)N)((CH3)3CN)* + H*", "rev-vdW-DF2": [-0.76, 0.68, 6.2, 7.1, 7.8], "r²SCAN+rVV10": [-1.08, 0.5, 8.2, 8.8, 9.2], "optB88-vdW": [-0.46, 0.98, 3.1, 4.5, 5.6], "RPBE": [0.06, 1.5, -2.4, 0.0, 1.7], "bonds_at_the_saddle": "C–H 1.41 Å", "log10_prefactor": 13.2}, {"step": "W(CH3C(CH2)(CH3)N)((CH3)3CN)* → W((CH3)3CN)* + CH3C(CH2)(CH3)N*", "rev-vdW-DF2": [-0.15, 0.86, 5.2, 6.9, 8.0], "r²SCAN+rVV10": [-0.23, 1.01, 3.6, 5.5, 6.9], "optB88-vdW": [-0.17, 0.74, 6.5, 7.9, 8.9], "RPBE": [-0.37, 0.4, 10.2, 10.9, 11.5], "bonds_at_the_saddle": "W–C 3.19 Å", "log10_prefactor": 14.5}, {"step": "W((CH3)3CN)* → W(CH3C(CH2)(CH3)N)* + H*", "rev-vdW-DF2": [-0.2, 0.68, 6.5, 7.6, 8.3], "r²SCAN+rVV10": [-0.3, 0.7, 6.3, 7.4, 8.2], "optB88-vdW": [-0.15, 0.75, 5.8, 7.0, 7.8], "RPBE": [-0.17, 0.72, 6.1, 7.2, 8.0], "bonds_at_the_saddle": "C–H 1.49 Å", "log10_prefactor": 13.5}, {"step": "W(CH3C(CH2)(CH3)N)* → W* + CH3C(CH2)(CH3)N*", "rev-vdW-DF2": [-0.29, 0.15, 11.0, 11.3, 11.5], "r²SCAN+rVV10": [-0.36, 0.14, 11.1, 11.4, 11.6], "optB88-vdW": [-0.22, 0.16, 10.8, 11.1, 11.4], "RPBE": [-0.25, 0.21, 10.4, 10.8, 11.0], "bonds_at_the_saddle": "W–C 2.58 Å", "log10_prefactor": 12.6}, {"step": "CH3C(CH2)(CH3)N* → CH3C(CH3)N* + CH2*", "times": "2", "rev-vdW-DF2": [-0.38, 0.55, 8.2, 9.2, 9.8], "r²SCAN+rVV10": [-0.45, 0.53, 8.4, 9.3, 9.9], "optB88-vdW": [-0.34, 0.59, 7.8, 8.8, 9.5], "RPBE": [-0.37, 0.59, 7.7, 8.7, 9.5], "bonds_at_the_saddle": "C–C 2.09 Å", "log10_prefactor": 14.0}, {"step": "CH3C(CH3)N* → CH3C(CH2)N* + H*", "times": "2", "rev-vdW-DF2": [-0.7, 0.57, 8.0, 8.9, 9.5], "r²SCAN+rVV10": [-0.9, 0.59, 7.8, 8.7, 9.3], "optB88-vdW": [-0.58, 0.65, 7.2, 8.2, 8.9], "RPBE": [-0.59, 0.64, 7.3, 8.3, 9.0], "bonds_at_the_saddle": "C–H 1.54 Å", "log10_prefactor": 13.9}, {"step": "CH3C(CH2)N* → CH3C(CH)N* + H*", "times": "2", "rev-vdW-DF2": [-0.54, 0.35, 10.4, 10.9, 11.2], "r²SCAN+rVV10": [-0.64, 0.35, 10.4, 10.9, 11.3], "optB88-vdW": [-0.54, 0.39, 10.0, 10.6, 11.0], "RPBE": [-0.55, 0.37, 10.2, 10.7, 11.1], "bonds_at_the_saddle": "C–H 1.53 Å", "log10_prefactor": 14.0}, {"step": "CH3C(CH)N* → CH3CN* + CH*", "times": "2", "rev-vdW-DF2": [-0.93, 0.64, 7.1, 8.2, 8.9], "r²SCAN+rVV10": [-1.23, 0.55, 8.1, 9.0, 9.6], "optB88-vdW": [-0.84, 0.73, 6.1, 7.3, 8.2], "RPBE": [-0.96, 0.71, 6.3, 7.6, 8.4], "bonds_at_the_saddle": "C–C 1.91 Å", "log10_prefactor": 13.8}, {"step": "N(CH3)2* → CH3NCH2* + H*", "times": "2", "rev-vdW-DF2": [-0.93, 0.49, 8.7, 9.4, 9.9], "r²SCAN+rVV10": [-1.16, 0.49, 8.6, 9.3, 9.8], "optB88-vdW": [-0.8, 0.57, 7.8, 8.7, 9.3], "RPBE": [-0.86, 0.54, 8.1, 8.9, 9.5], "bonds_at_the_saddle": "C–H 1.47 Å", "log10_prefactor": 13.7}, {"step": "CH3NCH2* → CH3NCH* + H*", "times": "2", "rev-vdW-DF2": [-0.7, 0.27, 11.2, 11.6, 11.9], "r²SCAN+rVV10": [-0.89, 0.28, 11.1, 11.5, 11.8], "optB88-vdW": [-0.64, 0.3, 11.0, 11.4, 11.7], "RPBE": [-0.67, 0.29, 11.0, 11.4, 11.7], "bonds_at_the_saddle": "C–H 1.63 Å", "log10_prefactor": 14.0}, {"step": "CH3NCH* → CH3N* + CH*", "times": "2", "rev-vdW-DF2": [-1.26, 0.59, 7.2, 8.2, 8.9], "r²SCAN+rVV10": [-1.36, 0.69, 6.2, 7.4, 8.2], "optB88-vdW": [-1.29, 0.53, 7.8, 8.7, 9.4], "RPBE": [-1.3, 0.57, 7.4, 8.4, 9.1], "bonds_at_the_saddle": "C–N 2.00 Å", "log10_prefactor": 13.4}, {"step": "CH3CN* → CH2CN* + H*", "times": "2", "rev-vdW-DF2": [0.31, 0.92, 4.6, 6.1, 7.1], "r²SCAN+rVV10": [0.25, 0.96, 4.1, 5.7, 6.8], "optB88-vdW": [0.38, 1.0, 3.7, 5.4, 6.5], "RPBE": [0.41, 1.05, 3.2, 4.9, 6.1], "bonds_at_the_saddle": "C–H 1.59 Å", "log10_prefactor": 14.1}, {"step": "CH2CN* → CHCN* + H*", "times": "2", "rev-vdW-DF2": [-0.27, 0.78, 6.0, 7.2, 8.1], "r²SCAN+rVV10": [-0.45, 0.71, 6.8, 7.9, 8.6], "optB88-vdW": [-0.16, 0.89, 4.8, 6.2, 7.2], "RPBE": [-0.13, 0.92, 4.5, 6.0, 7.0], "bonds_at_the_saddle": "C–H 1.43 Å", "log10_prefactor": 14.1}, {"step": "CHCN* → CN* + CH*", "times": "2", "rev-vdW-DF2": [-1.27, 0.35, 9.8, 10.4, 10.8], "r²SCAN+rVV10": [-1.48, 0.36, 9.7, 10.3, 10.8], "optB88-vdW": [-1.31, 0.33, 10.0, 10.6, 11.0], "RPBE": [-1.34, 0.35, 9.8, 10.4, 10.8], "bonds_at_the_saddle": "C–C 1.94 Å", "log10_prefactor": 13.5}, {"step": "CH3N* → CH2N* + H*", "times": "2", "rev-vdW-DF2": [-0.19, 0.52, 8.1, 8.8, 9.3], "r²SCAN+rVV10": [-0.3, 0.49, 8.4, 9.1, 9.6], "optB88-vdW": [-0.13, 0.6, 7.2, 8.1, 8.7], "RPBE": [-0.11, 0.62, 7.0, 7.9, 8.6], "bonds_at_the_saddle": "C–H 1.56 Å", "log10_prefactor": 13.4}, {"step": "CH2N* → HCN* + H*", "times": "2", "rev-vdW-DF2": [-0.84, 0.38, 10.5, 10.9, 11.3], "r²SCAN+rVV10": [-1.12, 0.27, 11.6, 11.9, 12.1], "optB88-vdW": [-0.72, 0.49, 9.3, 10.0, 10.5], "RPBE": [-0.79, 0.45, 9.7, 10.3, 10.7], "bonds_at_the_saddle": "C–H 1.45 Å", "log10_prefactor": 14.3}, {"step": "HCN* → CH* + N*", "times": "2", "rev-vdW-DF2": [-0.8, 0.97, 3.3, 5.0, 6.3], "r²SCAN+rVV10": [-0.92, 1.04, 2.6, 4.5, 5.8], "optB88-vdW": [-0.84, 0.92, 3.9, 5.5, 6.7], "RPBE": [-0.83, 0.98, 3.2, 5.0, 6.2], "bonds_at_the_saddle": "C–N 2.00 Å", "log10_prefactor": 13.6}, {"step": "CN* → C* + N*", "times": "2", "rev-vdW-DF2": [-0.63, 1.5, -2.3, 0.4, 2.3], "r²SCAN+rVV10": [-0.75, 1.57, -3.1, -0.3, 1.8], "optB88-vdW": [-0.63, 1.48, -2.1, 0.6, 2.5], "RPBE": [-0.54, 1.49, -2.2, 0.5, 2.4], "bonds_at_the_saddle": "C–N 1.85 Å", "log10_prefactor": 13.6}, {"step": "CH2* → CH* + H*", "times": "2", "rev-vdW-DF2": [-0.88, 0.18, 11.9, 12.1, 12.2], "r²SCAN+rVV10": [-1.08, 0.09, 12.8, 12.9, 12.9], "optB88-vdW": [-0.86, 0.22, 11.4, 11.7, 11.9], "RPBE": [-0.92, 0.15, 12.2, 12.3, 12.5], "bonds_at_the_saddle": "C–H 1.46 Å", "log10_prefactor": 13.7}, {"step": "CH* → C* + H*", "times": "10", "rev-vdW-DF2": [0.11, 1.28, 0.6, 2.8, 4.4], "r²SCAN+rVV10": [0.01, 1.27, 0.7, 2.9, 4.4], "optB88-vdW": [0.17, 1.33, 0.1, 2.3, 4.0], "RPBE": [0.25, 1.32, 0.2, 2.5, 4.1], "bonds_at_the_saddle": "C–H 1.58 Å", "log10_prefactor": 14.1}, {"step": "C* + O* → CO*", "times": "12", "rev-vdW-DF2": [1.85, 2.49, -13.0, -8.4, -5.2], "r²SCAN+rVV10": [2.06, 2.76, -15.9, -10.8, -7.2], "optB88-vdW": [1.81, 2.45, -12.6, -8.0, -4.9], "RPBE": [1.53, 2.36, -11.6, -7.2, -4.2], "bonds_at_the_saddle": "C–O 1.88 Å", "log10_prefactor": 13.5}, {"step": "CO* → CO(g)", "times": "12", "rev-vdW-DF2": [2.05, 2.05, -5.1, -1.4, 1.2], "r²SCAN+rVV10": [2.33, 2.33, -8.1, -3.9, -1.0], "optB88-vdW": [1.95, 1.95, -4.0, -0.5, 1.9], "RPBE": [1.52, 1.52, 0.5, 3.2, 5.1], "log10_prefactor": 16.6}, {"step": "2 H* → H2*", "times": "15", "rev-vdW-DF2": [1.03, 1.07, 2.5, 4.6, 6.0], "r²SCAN+rVV10": [1.21, 1.23, 0.6, 3.0, 4.8], "optB88-vdW": [1.0, 1.05, 2.8, 4.7, 6.1], "RPBE": [1.01, 1.06, 2.7, 4.7, 6.1], "bonds_at_the_saddle": "H–H 1.05 Å", "log10_prefactor": 14.0}, {"step": "H2* → H2(g)", "times": "15", "rev-vdW-DF2": [0.43, 0.43, 10.3, 11.0, 11.5], "r²SCAN+rVV10": [0.58, 0.58, 8.8, 9.7, 10.4], "optB88-vdW": [0.37, 0.37, 11.0, 11.5, 11.9], "RPBE": [0.25, 0.25, 12.2, 12.6, 12.8], "log10_prefactor": 14.8}, {"step": "2 N* → N2*", "times": "2", "rev-vdW-DF2": [2.17, 2.52, -13.3, -8.6, -5.3], "r²SCAN+rVV10": [2.31, 2.74, -15.6, -10.6, -7.0], "optB88-vdW": [2.24, 2.54, -13.4, -8.8, -5.5], "RPBE": [2.15, 2.49, -12.9, -8.3, -5.1], "bonds_at_the_saddle": "N–N 1.79 Å", "log10_prefactor": 13.5}, {"step": "N2* → N2(g)", "times": "2", "rev-vdW-DF2": [1.7, 1.7, -1.6, 1.5, 3.6], "r²SCAN+rVV10": [2.02, 2.02, -5.1, -1.4, 1.2], "optB88-vdW": [1.55, 1.55, 0.0, 2.8, 4.8], "RPBE": [0.9, 0.9, 6.9, 8.5, 9.7], "log10_prefactor": 16.4}, {"step": "W* → W(s)", "reaction_energy_eV": {"rev-vdW-DF2": -1.3, "r²SCAN+rVV10": -1.36, "optB88-vdW": -1.22, "RPBE": -1.2}}]}, {"dose": "O2", "sum": "6 O2(g) → 12 O*", "steps": [{"step": "O2(g) → O2*", "times": "6", "rev-vdW-DF2": [-1.62, 0.0, 5.2, 5.1, 5.1], "r²SCAN+rVV10": [-1.41, 0.0, 5.2, 5.1, 5.1], "optB88-vdW": [-1.65, 0.0, 5.2, 5.1, 5.1], "RPBE": [-1.17, 0.0, 5.2, 5.1, 5.1]}, {"step": "O2* → 2 O*, with no saddle by assumption", "times": "6", "note": "Many starts of O2* fell apart as they relaxed on the learned potential PET-MAD, so the simulation lets it split and rejoin with no saddle, beside any path that has one. DFT didn't test that.", "reaction_energy_eV": {"rev-vdW-DF2": -6.97, "r²SCAN+rVV10": -7.58, "optB88-vdW": -6.98, "RPBE": -6.43}}]}]}, "competing_reactions": {"fastest_steps_of_each_reactant_and_ligand": {"W((CH3)3CN)2(N(CH3)2)2*": [{"step": "W((CH3)3CN)2(N(CH3)2)2* → W((CH3)3CN)2(N(CH3)2)* + N(CH3)2*", "values": "as above"}, {"step": "W((CH3)3CN)2(N(CH3)2)2* → W(CH3C(CH2)(CH3)N)((CH3)3CN)(N(CH3)2)2* + H*", "rev-vdW-DF2": [-0.68, 0.55, 8.5, 9.3, 9.8], "r²SCAN+rVV10": [-0.81, 0.58, 8.1, 9.0, 9.6], "optB88-vdW": [-0.56, 0.64, 7.5, 8.5, 9.2], "RPBE": [-0.55, 0.68, 7.1, 8.2, 8.9], "bonds_at_the_saddle": "C–H 1.51 Å", "log10_prefactor": 14.1}, {"step": "W((CH3)3CN)2(N(CH3)2)2* → W((CH3)3CN)2(CH3NCH2)(N(CH3)2)* + H*", "rev-vdW-DF2": [-1.07, 0.54, 8.3, 9.1, 9.7], "r²SCAN+rVV10": [-1.29, 0.51, 8.5, 9.3, 9.8], "optB88-vdW": [-0.92, 0.7, 6.6, 7.7, 8.5], "RPBE": [-1.03, 0.88, 4.7, 6.1, 7.1], "bonds_at_the_saddle": "C–H 1.54 Å", "log10_prefactor": 13.8}, {"step": "W((CH3)3CN)2(N(CH3)2)2* → W((CH3)3CN)2(N(CH3)2)2(g)", "rev-vdW-DF2": [4.58, 4.58, -25.4, -16.9, -10.9], "r²SCAN+rVV10": [5.2, 5.2, -32.0, -22.3, -15.5], "optB88-vdW": [4.61, 4.61, -25.8, -17.2, -11.1], "RPBE": [0.61, 0.61, 13.0, 13.1, 13.1], "log10_prefactor": 23.4}], "O2*": [{"step": "O2* → 2 O*, with no saddle by assumption", "values": "as above"}, {"step": "O2* → 2 O*", "rev-vdW-DF2": [-6.97, 0.11, 11.4, 11.6, 11.7], "r²SCAN+rVV10": [-7.58, 0.09, 11.6, 11.8, 11.9], "optB88-vdW": [-6.98, 0.1, 11.5, 11.6, 11.8], "RPBE": [-6.43, 0.18, 10.6, 10.9, 11.2], "bonds_at_the_saddle": "O–O 1.30 Å", "log10_prefactor": 12.5}, {"step": "O2* → O2(g)", "rev-vdW-DF2": [1.62, 1.62, -0.9, 2.0, 4.0], "r²SCAN+rVV10": [1.41, 1.41, 1.3, 3.8, 5.5], "optB88-vdW": [1.65, 1.65, -1.2, 1.7, 3.7], "RPBE": [1.17, 1.17, 3.9, 5.9, 7.3], "log10_prefactor": 16.2}], "H2*": [{"step": "H2* → 2 H*", "rev-vdW-DF2": [-1.03, 0.04, 13.0, 13.1, 13.0], "r²SCAN+rVV10": [-1.21, 0.02, 13.0, 13.1, 13.1], "optB88-vdW": [-1.0, 0.06, 12.9, 12.9, 12.9], "RPBE": [-1.01, 0.05, 13.0, 13.0, 13.0], "bonds_at_the_saddle": "H–H 1.05 Å", "log10_prefactor": 13.4}, {"step": "H2* → H2(g)", "values": "as above"}], "(CH3)3CN*": [{"step": "(CH3)3CN* → CH3C(CH2)(CH3)N* + H*", "rev-vdW-DF2": [-0.32, 0.85, 5.2, 6.5, 7.4], "r²SCAN+rVV10": [-0.48, 0.87, 5.0, 6.4, 7.3], "optB88-vdW": [-0.18, 0.95, 4.1, 5.6, 6.7], "RPBE": [-0.12, 0.98, 3.8, 5.3, 6.4], "bonds_at_the_saddle": "C–H 1.56 Å", "log10_prefactor": 14.0}, {"step": "(CH3)3CN* + O* → CH3C(CH2)(CH3)N* + OH*", "rev-vdW-DF2": [0.97, 1.61, -3.7, -0.9, 1.0], "r²SCAN+rVV10": [0.93, 1.66, -4.2, -1.4, 0.6], "optB88-vdW": [1.09, 1.7, -4.7, -1.7, 0.3], "RPBE": [1.17, 1.8, -5.7, -2.6, -0.4], "bonds_at_the_saddle": "C–H 1.56 Å, H–O 1.13 Å", "log10_prefactor": 13.2}], "N(CH3)2*": [{"step": "N(CH3)2* → CH3NCH2* + H*", "values": "as above"}]}, "the_precursor_alone": {"about": "One dose and purge of the precursor on the clean face at 400 °C, in rev-vdW-DF2's simulation.", "gases_given_off_less_taken_up_per_nm2": {"H2(g)": 11, "W((CH3)3CN)2(N(CH3)2)2(g)": -0.76, "N2(g)": 0.04, "CH3C(CH2)CH3(g)": 0.0084}, "left_on_each_nm2": {"C2*": 4.5, "N*": 2.9, "C*": 0.061}, "one_of_its_routes": "W((CH3)3CN)2(N(CH3)2)2(g) → W(s) + 15 H2(g) + 6 C2* + 4 N*", "steps": [{"step": "W((CH3)3CN)2(N(CH3)2)2(g) → W((CH3)3CN)2(N(CH3)2)2*", "values": "as above"}, {"step": "W((CH3)3CN)2(N(CH3)2)2* → W((CH3)3CN)2(N(CH3)2)* + N(CH3)2*", "values": "as above"}, {"step": "W((CH3)3CN)2(N(CH3)2)* → W((CH3)3CN)2* + N(CH3)2*", "values": "as above"}, {"step": "W((CH3)3CN)2* → W(CH3C(CH2)(CH3)N)((CH3)3CN)* + H*", "values": "as above"}, {"step": "W(CH3C(CH2)(CH3)N)((CH3)3CN)* → W((CH3)3CN)* + CH3C(CH2)(CH3)N*", "values": "as above"}, {"step": "W((CH3)3CN)* → W(CH3C(CH2)(CH3)N)* + H*", "values": "as above"}, {"step": "W(CH3C(CH2)(CH3)N)* → W* + CH3C(CH2)(CH3)N*", "values": "as above"}, {"step": "CH3C(CH2)(CH3)N* → CH3C(CH3)N* + CH2*", "times": "2", "values": "as above"}, {"step": "CH3C(CH3)N* → CH3C(CH2)N* + H*", "times": "2", "values": "as above"}, {"step": "CH3C(CH2)N* → CH3C(CH)N* + H*", "times": "2", "values": "as above"}, {"step": "CH3C(CH)N* → CH3CN* + CH*", "times": "2", "values": "as above"}, {"step": "N(CH3)2* → CH3NCH2* + H*", "times": "2", "values": "as above"}, {"step": "CH3NCH2* → CH3NCH* + H*", "times": "2", "values": "as above"}, {"step": "CH3NCH* → CH3N* + CH*", "times": "2", "values": "as above"}, {"step": "CH3CN* → CH2CN* + H*", "times": "2", "values": "as above"}, {"step": "CH2CN* → CHCN* + H*", "times": "2", "values": "as above"}, {"step": "CHCN* → CN* + CH*", "times": "2", "values": "as above"}, {"step": "CH3N* → CH2N* + H*", "times": "2", "values": "as above"}, {"step": "CH2N* → HCN* + H*", "times": "2", "values": "as above"}, {"step": "HCN* → CH* + N*", "times": "2", "values": "as above"}, {"step": "CN* → C* + N*", "times": "2", "values": "as above"}, {"step": "CH2* → CH* + H*", "times": "2", "values": "as above"}, {"step": "CH* → C* + H*", "times": "10", "values": "as above"}, {"step": "2 C* → C2*", "times": "6", "rev-vdW-DF2": [-0.17, 1.71, -4.8, -1.7, 0.5], "r²SCAN+rVV10": [-0.07, 1.87, -6.5, -3.1, -0.7], "optB88-vdW": [-0.24, 1.65, -4.1, -1.1, 1.0], "RPBE": [-0.37, 1.5, -2.5, 0.2, 2.2], "bonds_at_the_saddle": "C–C 2.04 Å", "log10_prefactor": 13.4}, {"step": "2 H* → H2*", "times": "15", "values": "as above"}, {"step": "H2* → H2(g)", "times": "15", "values": "as above"}, {"step": "W* → W(s)", "values": "as above"}]}, "by_thermodynamics": {"about": "Each reactant's most favourable overall reaction by itself or with the film, whatever its rate, among the calculated solids and this network's gases, by rev-vdW-DF2's free energy at 300 °C.", "W((CH3)3CN)2(N(CH3)2)2": {"reaction": "19 W(s) + W((CH3)3CN)2(N(CH3)2)2(g) → 4 W2N(s) + 12 WC(s) + 15 H2(g)", "electronic energy, and free energy at 200, 300 and 400 °C with each gas at 1 bar, in eV": {"rev-vdW-DF2": [-3.32, -14.01, -15.5, -17.01], "r²SCAN+rVV10": [-1.7, -12.39, -13.88, -15.39], "optB88-vdW": [-2.78, -13.46, -14.96, -16.47], "RPBE": [2.72, -7.97, -9.46, -10.97]}, "agreement": "The functionals agree on the sign at 300 °C, where they differ by up to 6.04 eV, or 45% of its mean size."}, "O2": {"reaction": "0.7234 W(s) + O2(g) → 0.04255 W17O47(s)", "electronic energy, and free energy at 200, 300 and 400 °C with each gas at 1 bar, in eV": {"rev-vdW-DF2": [-6.19, -5.28, -5.1, -4.92], "r²SCAN+rVV10": [-6.32, -5.42, -5.24, -5.06], "optB88-vdW": [-6.47, -5.56, -5.38, -5.2], "RPBE": [-5.42, -4.51, -4.33, -4.15]}, "agreement": "The functionals agree on the sign at 300 °C, where they differ by up to 1.05 eV, or 21% of its mean size."}, "H2": "none"}, "decomposition_in_the_gas": {"method": "Single points in Gaussian bases in our DFT code, on PBE0-D3(BJ) structures, for the single steps that a search with the learned potential OrbMol-v2 found likeliest. Saddles have transition-state theory's rates, and bonds that break without one a ceiling, from rejoining at every collision. The rates are for 10 Pa of the vapour in 100 Pa of N2, and are forward ones alone, so less is lost where the products rejoin. Surfaces, chains and routes of several steps aren't counted, and can be far faster. Against 5 measured rates of silanes' and aluminium alkyls' eliminations at high pressure, the rates were off by a mean factor of 18.1 in ωB97M-V, 19.8 in PBE0-D3(BJ) and 86.0 in r²SCAN-D4. As free-energy barriers, in ωB97M-V, 8 differences between them of over 0.2 eV (0.68 on average) were 29% off, and 100% had the right sign. So ωB97M-V missed our pass mark (tenfold, with differences under 50% off and 85% right in sign). No transition metal's rate was checked, nor the slowing at low pressure. These rates aren't in the simulation.", "W((CH3)3CN)2(N(CH3)2)2": {"fastest_at_400_°C": "W((CH3)3CN)2(N(CH3)2)2 → W((CH3)3CN)2(CH3NCH2) + HN(CH3)2", "log10 of the calculated channels' forward rate per second at 200, 300 and 400 °C": {"ωB97M-V": [-10.3, -5.3, -1.9], "PBE0-D3(BJ)": [-10.3, -5.1, -1.4], "r²SCAN-D4": [-8.5, -3.5, -0.1], "ωB97M(2)": [-10.2, -5.3, -1.8]}}, "O2": {"fastest_at_400_°C": "O2 → 2 O", "log10 of a ceiling on the calculated channels' forward rate per second at 200, 300 and 400 °C": {"ωB97M-V": [-48.3, -38.7, -32.0], "PBE0-D3(BJ)": [-49.1, -39.4, -32.5], "r²SCAN-D4": [-51.4, -41.2, -34.1], "ωB97M(2)": [-47.9, -38.4, -31.7], "CCSD(T)": [-45.8, -36.6, -30.2]}}, "H2": {"fastest_at_400_°C": "H2 → 2 H", "log10 of a ceiling on the calculated channels' forward rate per second at 200, 300 and 400 °C": {"ωB97M-V": [-39.8, -31.6, -25.8], "PBE0-D3(BJ)": [-38.0, -30.1, -24.5], "r²SCAN-D4": [-39.4, -31.3, -25.6], "ωB97M(2)": [-39.8, -31.6, -25.8], "CCSD(T)": [-40.2, -31.9, -26.1]}}}}, "simulated_growth": {"about": "Simulated every 25 °C. Growth is the metal's atoms a nm² in the last cycle, and counts from 0.15. It's unlimited, as in chemical vapour deposition, if it's over 30 or if a dose of the precursor by itself still deposits over a quarter as much after 200 to 1,900 s of it, on the shared steps, which lack any traps or routes that this cycle's add. That deposit may then still be changing, by tenfold or more. What one reactant deposits otherwise is named at about that share, and etching is a net loss of the metal. Such rates assume an endless supply of gas. Self-limited growth needn't be saturated, since the cycle may clear the residues that stop a reactant by itself. A window is where growth is self-limited, the metal's share of the deposit is within 9 at.% of the film's, the precursor doesn't go on depositing with its residues, and no foreign solid is named. One is named only if it's favoured at the end of every dose (in unlimited growth, of the precursor's), among the elements and the incomplete set of compounds, nearly all binary, that were calculated. The face also has to hold over one atom a nm² of each of its foreign elements, even if only in whole ligands, so a solid may be favoured within a window too. Of several, the one that gains most for each of its atoms is named, though another may be more stable. All four functionals put every checked deposition from a halide, a carbonyl or RuO4 too far uphill, by about half of its enthalpy's mean size, so a lack of growth, or etching, may be false even where they agree.", "doubt": "The precursor's carbon has no sink in the model's main runs, so any that stays shuts the face, and limits the growth by assumption. A lack of deposition by the precursor alone, or a window's upper end, is therefore no sign that it's stable. In the other limit, if its carbon can also become graphite with no barrier, which may be too easy, the precursor alone first goes on depositing at 450 °C in rev-vdW-DF2. Only bare C atoms and chains become graphite, so any other fragments can jam the face, and delay that by over 100 K. Near or below the simulated amounts of O*, DFT's layers rebuild the face or react, so their saturation is unsure, and a real face may go on reacting.", "rev-vdW-DF2": {"outcomes": {"50 to 325 °C": "no growth of W, with solid W17O47 favoured", "350 to 450 °C": "no growth of W", "475 to 650 °C": "self-limited growth"}, "°C": [100, 150, 200, 250, 300, 350, 400], "W in a cycle": [0, 0, 0, 0, 0, 0.0062, 0.042], "W from the precursor alone, with no sink for its carbon": [0, 0, 0, 0, 0, 0, 0], "W from the precursor alone, if its residues can form solids, and its carbon graphite, with no barrier": [0, 0, 0, 0, 0, 0, 0.022], "C left in broken ligands by its first dose": [12, 12, 11, 10, 10, 9.5, 9.0], "at_400_°C_where_the_cycles_give_no_growth": {"left_on_each_nm2": {"O*": 14, "N*": 7.4}}}, "r²SCAN+rVV10": {"outcomes": {"50 to 75 °C": "no growth of W, with solid W17O47 favoured", "100 °C": "no growth of W, with solid WO3 favoured", "125 to 375 °C": "no growth of W, with solid W17O47 favoured", "400 °C": "no growth of W, with solid WO2 favoured", "425 to 500 °C": "no growth of W", "525 to 650 °C": "self-limited growth"}, "°C": [100, 150, 200, 250, 300, 350, 400], "W in a cycle": [0, 0, 0, 0, 0, 0, 0.0072], "W from the precursor alone, with no sink for its carbon": [0, 0, 0, 0, 0, 0, 0], "W from the precursor alone, if its residues can form solids, and its carbon graphite, with no barrier": [0, 0, 0, 0, 0, 0, 0], "C left in broken ligands by its first dose": [11, 12, 11, 10, 10, 9.8, 9.5], "at_400_°C_where_the_cycles_give_no_growth": {"left_on_each_nm2": {"O*": 14, "N*": 7.5, "WO(N(CH3)2)*": 0.12}, "most_limiting_step": "2 N* → N2*, in the dose and purge of O2. Its barrier on the bare face is 2.74 eV. Made ten times faster both ways, it raises the growth a few cycles later from 0.0073 to 0.012, the most of 44 tried that pile up no residue. Over the last 20 of 200 more cycles the mean growth is 0.012 with that haste, and 0.0074 without."}}, "optB88-vdW": {"outcomes": {"50 to 350 °C": "no growth of W, with solid W17O47 favoured", "375 to 450 °C": "no growth of W", "475 to 650 °C": "self-limited growth"}, "°C": [100, 150, 200, 250, 300, 350, 400], "W in a cycle": [0, 0, 0, 0, 0, 0.0064, 0.046], "W from the precursor alone, with no sink for its carbon": [0, 0, 0, 0, 0, 0, 0], "W from the precursor alone, if its residues can form solids, and its carbon graphite, with no barrier": [0, 0, 0, 0, 0, 0, 0.022], "C left in broken ligands by its first dose": [9.0, 12, 11, 10, 9.8, 9.5, 8.8], "at_400_°C_where_the_cycles_give_no_growth": {"left_on_each_nm2": {"O*": 14, "N*": 7.3}, "most_limiting_step": "2 N* → N2*, in the dose and purge of W((CH3)3CN)2(N(CH3)2)2. Its barrier on the bare face is 2.54 eV. Made ten times faster both ways, it raises the growth a few cycles later from 0.046 to 0.089, the most of 47 tried that pile up no residue. Over the last 20 of 200 more cycles the mean growth is 0.089 with that haste, and 0.046 without."}}, "RPBE": {"outcomes": {"50 to 125 °C": "no growth of W, with solid WO3 favoured", "150 to 375 °C": "no growth of W, with solid W17O47 favoured", "400 to 650 °C": "no growth of W"}, "°C": [100, 150, 200, 250, 300, 350, 400], "W in a cycle": [0, 0, 0, 0, 0, 0, 0], "W from the precursor alone, with no sink for its carbon": [0, 0, 0, 0, 0, 0, 0], "W from the precursor alone, if its residues can form solids, and its carbon graphite, with no barrier": [0, 0, 0, 0, 0, 0, 0], "C left in broken ligands by its first dose": [1.1, 0.96, 1.1, 2.8, 2.0, 1.3, 0.81], "at_400_°C_where_the_cycles_give_no_growth": {"left_on_each_nm2": {"O*": 14, "N*": 4.4}, "most_limiting_step": "The face is still slowly filling with N, of which the doses remove less than they bring."}}, "rev-vdW-DF2, if every adsorbate crowds every other": {"50 to 150 °C": "no growth of W, with solid W17O47 favoured", "175 to 200 °C": "no growth of W, with solid C favoured", "225 to 650 °C": "no growth of W, with solid W17O47 favoured"}}, "one_simulated_cycle": {"about": "Cycle 25 of rev-vdW-DF2's simulation at 475 °C, on each nm². Only the largest amounts are given.", "doses": [{"dose": "W((CH3)3CN)2(N(CH3)2)2", "gases_given_off_less_taken_up": {"H2(g)": 3.7, "CO(g)": 0.98, "N2(g)": 0.5, "W((CH3)3CN)2(N(CH3)2)2(g)": -0.25, "CH3C(CH2)CH3(g)": 0.0057}, "left_after_its_purge": {"O*": 13, "N*": 5.8, "C2*": 0.95, "C*": 0.095}}, {"dose": "O2", "gases_given_off_less_taken_up": {"O2(g)": -4.0, "CO2(g)": 2.0}, "left_after_its_purge": {"O*": 17, "N*": 5.8}}, {"dose": "H2", "gases_given_off_less_taken_up": {"H2(g)": -3.1, "H2O(g)": 3.1}, "left_after_its_purge": {"O*": 14, "N*": 5.8}}]}, "simulated_window_up_to_400_°C": {"rev-vdW-DF2": "none", "r²SCAN+rVV10": "none", "optB88-vdW": "none", "RPBE": "none", "agreement": "No functional has one.", "rev-vdW-DF2, if every adsorbate crowds every other": "none", "solids_within_a_cycle": "At 475 °C rev-vdW-DF2 favours solid WC after W((CH3)3CN)2(N(CH3)2)2, by 0.25 eV an atom; and W17O47 after O2, by 1.60 eV an atom; and W17O47 after H2, by 0.04 eV an atom. The model keeps such atoms on top, for another dose to remove, so a real film may be less pure, or that solid."}}